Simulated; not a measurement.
{"conductor": "Mo (bcc)", "boundary": "Σ13 (431)[-111] symmetric tilt boundary", "disorientation_deg": 27.8, "guest": "Cl", "series": ["The resistance that guests add to the Σ13 (431)[-111] symmetric tilt boundary of Mo (bcc)", "The resistance that Cl adds to conductors' grain boundaries"], "method": "Landauer transmission at zero bias between two semi-infinite perfect crystals, from plane-wave PAW DFT in our DFT code, in r²SCAN, PBEsol and LAK (the meta-GGA of Lebeda, Aschebrock and Kümmel), all on one structure. The junction's potential comes from a slab of 79 atoms, with about 15 Å or more of each crystal, k-points that span 38 Å or more, a Gaussian smearing of 0.1 eV and no search for lower electronic states. Each crystal's potential comes from a bulk run of its own. The plane waves fade out smoothly around 450 eV in r²SCAN, 390 eV in PBEsol and 570 eV in LAK. The conductance per area, G, is averaged over the electrons' energies at 300 K, with the atoms at rest, and is summed over 993 inequivalent k-points in r²SCAN, which the program refined. With G₁ and G₂ the perfect crystals' ballistic conductances, the specific resistance is 1/G − (1/G₁ + 1/G₂)/2, a formula that takes the arriving electrons' directions to be randomised. 1 fΩ m² is 10⁻¹⁵ Ω m². Those sizes and methods are of the cell with 3.95 guests per nm². The clean boundary has the same cutoffs, in its own repeat.", "structure_found_by": "The clean boundary is flat, ordered and at 0 K. 2,399 trials on interatomic potentials, ranked by the learned potential PET-MAD, proposed its forms. r²SCAN relaxed the best in a periodic bicrystal, whose boundaries are about 13 Å apart, and this is the lowest that ended soundly, or the simplest that ties with it. It was then set between two perfect crystals at r²SCAN's lattice, which were held at the offset of that bicrystal's grains, and r²SCAN relaxed the 19 Å between them again, in a slab with about 7 Å or more of each. At 0.99 guests per nm², a learned potential proposed the guest's sites, r²SCAN relaxed 6 of them, and the lowest sound one was taken. Each denser cell starts from that site in a smaller repeat, with no new search, so it needn't be the lowest form at its coverage, and whether it would form wasn't calculated. Every cell was relaxed as a bicrystal with guests at one of its two boundaries, whose grains could part and slide, and then between perfect crystals as the clean one was. The guests are an ordered array, and not a random one. The dilute guest had no moment over 0.1 μB, so no cell has spin.", "tests": "On 15 ordered grain boundaries in 11 conductors, 25 Å of each crystal in the slab changed the resistance by at most 0.5%. Relaxing a region about 10 Å thicker around each of those boundaries changed its resistance by at most 2%. As a second code, SIESTA with TBtrans repeated 200 of our smaller ordered boundaries in PBEsol, on the same structures and by the same formula. Of those, 95 had a guest, and 183 were drawn at random. It gave no result on 2 more. Our DFT code's whole resistance differed from SIESTA's by a median 1.3%, and by at most 20%. In seven null tests, in which the guest was the host's own atom in a shaken supercell, the resistance came within 1.5% of the clean boundary's, and our margin for a real change is twice that. Without the refined run, what the guests add in the main method moved by a median 0.2% of the clean boundary's resistance, and by at most 3%, in 51 cells of 19 cases. A null test at copper's coherent twin was then 3.6% off, so without that run the margin is 7% at a boundary that reflects under a tenth.", "lab_check": "We found no usable measurement of what a known amount of an impurity adds to a boundary's resistance. On elemental metals' clean boundaries this method missed its lab check, as in earlier studies, since real polycrystals resisted up to several times as much.", "the_dilute_site": {"about": "In r²SCAN, PBEsol and RPBE, on r²SCAN's structures, scaled to each method's lattice, at a fixed length and at 0 K. A negative energy favours the boundary over the guest's lowest site in the bulk. In 20 tests, twice the area moved such an energy by about 0.04 eV on average (3 to 6% of the mean size), and by 0.2 eV at most. The lab check above isn't of these energies.", "sort": "an added atom", "distance_from_the_boundary's_plane_A": 0.54, "segregation_energy_eV": {"r²SCAN": -1.75, "PBEsol": -1.5, "RPBE": -1.4}}, "by_coverage": [{"guests_per_nm2": 0.99, "guests'_spacing_along_their_rows_and_between_those_A": [10.3, 9.8], "doubts": ["Some of these results are doubtful; see the notes after them."], "results": {"r²SCAN": {"specific_resistance_fOhm_m2": 0.884, "conductance_per_fOhm_m2": 0.5788, "perfect_crystal's_ballistic_conductance_per_fOhm_m2": 1.19, "percent_of_channels_reflected": 51.2, "program's_estimate_of_the_k_sum's_error_in_the_conductance_percent": 0.8}, "PBEsol": {"specific_resistance_fOhm_m2": 0.845, "conductance_per_fOhm_m2": 0.6028, "perfect_crystal's_ballistic_conductance_per_fOhm_m2": 1.23, "percent_of_channels_reflected": 50.9, "program's_estimate_of_the_k_sum's_error_in_the_conductance_percent": 0.8}, "LAK": {"specific_resistance_fOhm_m2": 0.938, "conductance_per_fOhm_m2": 0.5511, "perfect_crystal's_ballistic_conductance_per_fOhm_m2": 1.14, "percent_of_channels_reflected": 51.7, "program's_estimate_of_the_k_sum's_error_in_the_conductance_percent": 0.8}}, "clean_boundary's_specific_resistance_fOhm_m2": {"r²SCAN": 0.811, "PBEsol": 0.771, "LAK": 0.863}, "added_resistance_fOhm_m2": {"r²SCAN": 0.073, "PBEsol": 0.074, "LAK": 0.075}, "added_as_percent_of_the_clean": {"r²SCAN": 9, "PBEsol": 10, "LAK": 9}, "agreement": "All 3 methods with a value have it raise the resistance, by 9% to 10%.", "in_r²SCAN": {"guest's_neighbours_within_1.25_times_its_shortest_bonds_A": {"Mo": [2.31, 2.34, 2.35, 2.39, 2.47, 2.52, 2.77]}, "widening_over_the_clean_boundary_A": 0.13, "grains'_slide_from_the_start_A": 0.1, "largest_change_in_a_distance_under_3.5_A_from_the_start_A": 0.03, "guest's_Bader_charge_e": -0.98}, "notes_on_the_results": {"doubts": ["In r²SCAN and PBEsol and LAK this cell or the clean one lacks the second, refined self-consistent run, so their difference is less sure.", "In the transmission's longer slab r²SCAN leaves a force of 0.12 eV/Å on a relaxed atom."]}}, {"guests_per_nm2": 3.95, "guests'_spacing_along_their_rows_and_between_those_A": [2.7, 9.3], "doubts": ["Some of these results are doubtful; see the notes after them."], "results": {"r²SCAN": {"specific_resistance_fOhm_m2": 1.11, "conductance_per_fOhm_m2": 0.5116, "perfect_crystal's_ballistic_conductance_per_fOhm_m2": 1.18, "percent_of_channels_reflected": 56.8, "program's_estimate_of_the_k_sum's_error_in_the_conductance_percent": 0.8}, "PBEsol": {"specific_resistance_fOhm_m2": 1.05, "conductance_per_fOhm_m2": 0.5353, "perfect_crystal's_ballistic_conductance_per_fOhm_m2": 1.22, "percent_of_channels_reflected": 56.3, "program's_estimate_of_the_k_sum's_error_in_the_conductance_percent": 0.8}, "LAK": {"specific_resistance_fOhm_m2": 1.18, "conductance_per_fOhm_m2": 0.4859, "perfect_crystal's_ballistic_conductance_per_fOhm_m2": 1.14, "percent_of_channels_reflected": 57.3, "program's_estimate_of_the_k_sum's_error_in_the_conductance_percent": 0.7}}, "clean_boundary's_specific_resistance_fOhm_m2": {"r²SCAN": 0.811, "PBEsol": 0.771, "LAK": 0.863}, "added_resistance_fOhm_m2": {"r²SCAN": 0.299, "PBEsol": 0.281, "LAK": 0.317}, "added_as_percent_of_the_clean": {"r²SCAN": 37, "PBEsol": 36, "LAK": 37}, "agreement": "All 3 methods with a value have it raise the resistance, by 36% to 37%.", "in_r²SCAN": {"guest's_neighbours_within_1.25_times_its_shortest_bonds_A": {"Mo": [2.39, 2.41, 2.44, 2.48, 2.51, 2.58, 2.99], "Cl": [2.73, 2.73]}, "widening_over_the_clean_boundary_A": 0.46, "grains'_slide_from_the_start_A": 0.26, "largest_change_in_a_distance_under_3.5_A_from_the_start_A": 0.36, "guest's_Bader_charge_e": -0.88}, "notes_on_the_results": {"doubts": ["In r²SCAN and PBEsol and LAK this cell or the clean one lacks the second, refined self-consistent run, so their difference is less sure.", "In the transmission's longer slab r²SCAN leaves a force of 0.12 eV/Å on a relaxed atom."]}}], "the_boundary": {"about": "In r²SCAN, for the clean boundary in the periodic bicrystal. A bond joins atoms within 3.8 Å. An atom is disturbed if its neighbours lie, as a root mean square, over a tenth of the shortest bond from their places in either grain.", "lattice_constants_A": [3.151, 3.151, 3.151], "energy_J_m2": 1.931, "excess_volume_A3_per_A2": 0.25, "repeat's_area_A2": 25.3, "the_boundary's_plane_is": "a glide plane", "disturbed_atoms_per_nm2": 31.6, "net_bonds_missing_per_nm2": 7.9, "shortest_distances_A": {"bicrystal": {"Mo–Mo": 2.49}, "bulk": {"Mo–Mo": 2.73}}}, "structure_at_3.95_guests_per_nm2": {"guest's_place_among_the_atoms_between_counted_from_0": 15, "repeat_in_the_plane_A": [[2.7287, 0.0, 0.0], [0.9096, 9.2756, 0.0]], "lower_crystal": {"fills_the_heights_below_A": 3.218, "vectors_A": [[2.7287, 0.0, 0.0], [0.9096, 9.2756, 0.0], [-0.9096, 2.4973, 0.6179]], "atoms_A": [["Mo", 1.603, 8.214, 6.616]]}, "atoms_between_A": [["Mo", 1.609, 5.002, 3.531], ["Mo", 3.422, 7.496, 4.151], ["Mo", 1.6, 0.716, 4.758], ["Mo", 0.689, 3.211, 5.377], ["Mo", 2.509, 5.703, 6.001], ["Mo", 1.592, 8.203, 6.613], ["Mo", 2.522, 1.429, 7.228], ["Mo", 1.603, 3.937, 7.848], ["Mo", 0.694, 6.428, 8.479], ["Mo", 2.516, 8.897, 9.082], ["Mo", 0.705, 2.166, 9.68], ["Mo", 2.542, 4.678, 10.353], ["Mo", 1.496, 7.052, 11.015], ["Mo", 2.498, 0.333, 11.413], ["Mo", 1.703, 3.14, 12.127], ["Cl", 1.241, 0.917, 13.357], ["Mo", 2.115, 7.718, 13.468], ["Mo", 2.888, 5.26, 13.806], ["Mo", 1.009, 2.835, 14.796], ["Mo", 2.051, 0.224, 15.548], ["Mo", 1.125, 6.99, 15.914], ["Mo", 1.981, 4.581, 16.503], ["Mo", 2.914, 2.081, 17.246], ["Mo", 2.046, 8.807, 17.852], ["Mo", 2.933, 6.325, 18.416], ["Mo", 1.09, 3.851, 19.043], ["Mo", 2.018, 1.338, 19.689], ["Mo", 1.103, 8.103, 20.307], ["Mo", 2.012, 5.613, 20.912], ["Mo", 2.921, 3.127, 21.53], ["Mo", 1.119, 0.63, 22.153]], "upper_crystal": {"fills_the_heights_above_A": 22.457, "vectors_A": [[-2.7287, 0.0, 0.0], [-0.9096, -9.2756, 0.0], [0.9096, -2.4973, 0.6179]], "atoms_A": [["Mo", 1.115, 3.843, 19.058]]}}, "run_times": ["r²SCAN relaxation between two leads, in our DFT code (52 atoms): 11 s on one H200.", "r²SCAN relaxation of a bicrystal and its third vector, in our DFT code, 2 runs (160 to 161 atoms): 113 to 259 s each on 32 vCPUs (Intel Xeon).", "r²SCAN relaxation between two leads, in our DFT code, 2 runs (53 to 209 atoms): 150 to 380 s each on 32 vCPUs (AMD EPYC, Intel Xeon).", "r²SCAN transmission in our DFT code (313 atoms): 560 s on one H100.", "PBEsol transmission in our DFT code (313 atoms): 495 s on one H100.", "LAK transmission in our DFT code (313 atoms): 855 s on one H100.", "r²SCAN transmission in our DFT code, 2 runs (78 to 79 atoms): 1,476 to 1,681 s each on 32 vCPUs (AMD EPYC 9755).", "PBEsol transmission in our DFT code, 2 runs (78 to 79 atoms): 1,130 to 1,506 s each on 32 vCPUs (AMD EPYC 9755).", "LAK transmission in our DFT code, 2 runs (78 to 79 atoms): 1,971 to 2,595 s each on 32 vCPUs (AMD EPYC 9755).", "r²SCAN relaxation of a bicrystal and its third vector, in our DFT code, 2 runs (40 to 41 atoms): 51 to 72 s each on 16 vCPUs (AMD EPYC, Intel Xeon)."]}